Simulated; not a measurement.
{"series": "Mn in place of Co at the grain boundaries of CoSi2 (fluorite)", "what_changes": "the boundary", "about": "These values are gathered from the members' own records, and the series may have further members that aren't given here. A pair of members is compared in the methods that have both. The methods disagree on it if two put it in opposite orders, each by more than any stated margin, and it's otherwise too close to tell if one is within that margin. Signs are counted likewise. A percentage is null where the mean size is within the margin. Agreement between methods doesn't show that they're right.", "quantities": [{"quantity": "segregation energy, in eV: the guest's lowest form at the boundary less its lowest in the bulk, so negative where it's bound", "methods_and_checks": ["r²SCAN relaxations, from a learned potential's search, with the other methods as single points on those structures, scaled to their own lattices. They're at 0 K, with one guest in a small periodic cell. A guest is kept to its named sort of site, in the bulk too, though it may prefer another. In our tests on 6 cases in conducting compounds, twice the area moved the lowest segregation energy by 0.03 eV on average (3% of the mean size, and at most 0.05 eV), and the change in the work of separation by 0.02 eV on average (2% of the mean size, and at most 0.03 eV). Harder searches on other potentials found a form over 0.05 eV lower, in the bulk or at the boundary, in 1 of 20 random cases, and on the faces in 1 of 20. The wider cells were of NiAl, RuAl and TiN, the searches were in those, ZrN and TaN, and neither had a silicide or an antisite. Too few measurements could be compared to pass or fail our segregation energies in conducting compounds. Against the only one, a loosely measured free energy in NiAl, r²SCAN bound the guest too strongly, by 438% of the measured size."], "members": [{"member": "Σ3 (112)[1-10] symmetric tilt boundary", "r²SCAN": -0.72}, {"member": "Σ9 (221)[1-10] symmetric tilt boundary", "note": "A form at the boundary that relaxed about 0.1 eV lower isn't counted, since in it the guest and another defect lie apart.", "r²SCAN": -0.58, "PBEsol": -0.72, "RPBE": -0.55}, {"member": "Σ11 (113)[1-10] symmetric tilt boundary", "r²SCAN": -1.11, "PBEsol": -1.16, "RPBE": -0.99}, {"member": "Σ5 (310)[001] symmetric tilt boundary", "r²SCAN": -1.51, "PBEsol": -1.03, "RPBE": -1.06}]}, {"quantity": "change in the ideal work of separation, in eV for each guest, when the boundary is parted into two free faces, with the guest in its lowest form on or just under either face", "methods_and_checks": ["r²SCAN relaxations, from a learned potential's search, with the other methods as single points on those structures, scaled to their own lattices. They're at 0 K, with one guest in a small periodic cell. A guest is kept to its named sort of site, in the bulk too, though it may prefer another. In our tests on 6 cases in conducting compounds, twice the area moved the lowest segregation energy by 0.03 eV on average (3% of the mean size, and at most 0.05 eV), and the change in the work of separation by 0.02 eV on average (2% of the mean size, and at most 0.03 eV). Harder searches on other potentials found a form over 0.05 eV lower, in the bulk or at the boundary, in 1 of 20 random cases, and on the faces in 1 of 20. The wider cells were of NiAl, RuAl and TiN, the searches were in those, ZrN and TaN, and neither had a silicide or an antisite. Too few measurements could be compared to pass or fail our changes to cohesion in conducting compounds. r²SCAN had the right sign for 0 of 2 guests that mechanical tests find to strengthen NiAl's boundaries, or for 2 of 2 with the guest left where the cut finds it. No other compound was checked."], "members": [{"member": "Σ3 (112)[1-10] symmetric tilt boundary", "note": "Relaxed again without the guest, the host of the lowest form on the faces ends in another form, 0.84 eV below the clean parted cell in r²SCAN. The guest's energies there count from that host, whose final single point has forces of up to 0.45 eV/Å. If it takes that form only once the guest has gone, they're too high by as much. In r²SCAN, on the faces, the cell without the guest is magnetic, which may be an artefact. So its faces are metastable, and the value of a guest that disturbs them is unsure by up to about 0.9 eV.", "r²SCAN": -1.06}, {"member": "Σ9 (221)[1-10] symmetric tilt boundary", "note": "A form at the boundary that relaxed about 0.1 eV lower isn't counted, since in it the guest and another defect lie apart. ", "r²SCAN": -0.82, "PBEsol": -0.5, "RPBE": -0.5}, {"member": "Σ11 (113)[1-10] symmetric tilt boundary", "note": "Relaxed again without the guest, the host of the lowest form on the faces ends in another form, 0.56 eV below the clean parted cell in r²SCAN. The guest's energies there count from that host. If it takes that form only once the guest has gone, they're too high by as much. In r²SCAN, on the faces, the cell without the guest is magnetic, which may be an artefact. So its faces are metastable, and the value of a guest that disturbs them is unsure by up to about 0.6 eV."}, {"member": "Σ5 (310)[001] symmetric tilt boundary", "note": "In r²SCAN and RPBE, on the faces, the cell without the guest is magnetic, which may be an artefact. So its faces are metastable, and the value of a guest that disturbs them is unsure by up to about 0.6 eV. ", "r²SCAN": -0.34, "PBEsol": -0.32, "RPBE": -0.37}]}]}